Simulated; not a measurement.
{"formula": "Y3AuAl2", "space_group": "P4/mmm", "property": "orbital make-up of the electronic states", "method": {"name": "r²SCAN, with Löwdin's projections of the states", "program": "our DFT code", "known_error": "In our tests on 61 crystals, our DFT code and VASP agreed within 0.05 eV on a centre and 1 point on a share nine times in ten, but another choice of orbitals often changes a share by 10 to 60% of itself, and typically moves a centre by 0.1 eV, or by 0.3 for an early metal's d and 0.7 for a metal's p."}, "notes": ["Our DFT code projects the states on free atoms' orbitals, made orthogonal by Löwdin's method, and our own script averages over energy, so counts and shares are approximate.", "A shell's centre is the mean energy of the middle 80% of its filled states, over all its element's atoms, and its marks are the means around their 10% and 90% points. Its count includes its share of the bonds, so a formally empty shell has one too.", "Energies are from the Fermi level, and states are counted down to −12 eV, or −17 for Y 4d and Al 3p. A shell may have gaps between its marks, so its centre is a mean and needn't be a level. Weight in a distant band can pull a mark far out, and the centre too.", "Densities of states are of both spins, and are converged to about 5%, except beside narrow peaks and in dips. Those at the Fermi level are averaged over about 0.1 eV, so beside a steep edge they take in its tail.", "The rest of the states lies in shells that aren't named, such as most elements' outer s, or in no orbital, as between the atoms. Most metals' empty p shells aren't projected on, so their neighbours' counts and shares take in part of that weight.", "The d shell of Y is wide enough to take in part of the neighbours' states, so its weight in the filled states and at the Fermi level can be too high.", "These states are calculated without spin–orbit coupling, which would split Au 5d."], "structure": {"cell": {"a": 3.526, "c": 11.338}, "sites": [["Y", "1a", 0, 0, 0], ["Y", "2g", 0, 0, 0.3392], ["Au", "1d", 0.5, 0.5, 0.5], ["Al", "2h", 0.5, 0.5, 0.17]], "relaxed_in": "r²SCAN", "starting_structure": "a calculated one from the Alexandria database"}, "values": {"filled_shells": {"Y 4d": {"electrons_per_atom": 2.2, "centre_eV": -2.26, "lower_mark_eV": -5.4, "upper_mark_eV": -0.3}, "Au 5d": {"electrons_per_atom": 9.6, "centre_eV": -5.08, "lower_mark_eV": -5.7, "upper_mark_eV": -4.2}, "Al 3p": {"electrons_per_atom": 2.3, "centre_eV": -2.08, "lower_mark_eV": -5.0, "upper_mark_eV": -0.6}}, "states_at_the_fermi_level_per_eV_per_atom": 0.61, "mean_states_per_eV_per_atom_in_ranges_from_the_fermi_level": {"−1.5 to 0 eV": 0.55, "−0.3 to 0 eV": 0.54, "0 to 0.3 eV": 0.58, "0 to 1.5 eV": 0.84}, "shares_at_the_fermi_level_percent": {"Y 4d": 65, "Al 3p": 19, "Au 5d": 5, "the rest": 11}, "states_at_the_fermi_level_per_eV_per_atom_of_its_element": {"Y 4d": 0.79, "Au 5d": 0.17, "Al 3p": 0.34}}, "ground_state": {"method": "r²SCAN", "program": "our DFT code", "energy_above_hull_meV_per_atom": 63, "magnetic_order": "none"}, "notes_on_the_results": {"notes": ["Within 1.5 eV of the Fermi level the density of states, per eV and atom and averaged over about 0.1 eV, is highest (1.22) at the upper end of that range. Within 1.5 eV of the Fermi level it is lowest (0.45) at −0.30 eV."]}, "run_times": {"this_property": ["Our DFT code, r²SCAN single point with density of states (6 atoms, 300 k-points, 2,166-point k-mesh for the density of states): 31 s on 4 vCPUs (AMD EPYC)."]}}